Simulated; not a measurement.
{"formula": "Sr2YBiO6", "space_group": "R-3", "property": "effective masses", "method": {"name": "r²SCAN without spin–orbit coupling or phonons, as the bare bands' conductivity masses, averaged over each edge's carriers at 300 K", "program": "The DFT code and BoltzTraP2 26.3.1", "known_error": "In our tests against HSE06 with spin–orbit coupling, r²SCAN's mean masses were 8% off for the electrons of 12 semiconductors and 13% off for the holes of nine, which were mostly too light."}, "notes": ["A carrier's mass is the harmonic mean over directions.", "The distance to the next band is the least at one k-point, among the states within 0.1 eV of the edge.", "Spin–orbit coupling on its heavy atoms can change the masses markedly.", "Coordinates of k are in the reciprocal axes of the conventional cell.", "The remaining notes are on the crystal's structure and ground state.", "The gap in r²SCAN is typically 20 to 30% too narrow, by our tests."], "values": {"electron_mass_mₑ": 0.67, "electron_masses_by_direction_mₑ": {"in the ab plane": 0.65, "along c": 0.71}, "electron_density_of_states_mass_mₑ": 1.4, "effective_density_of_conduction_states_at_300_K_per_cm3": 4e+19, "conduction_bottom_at": "zone-boundary point k = (0, 0.5, 1)", "distance_to_the_next_conduction_band_eV": 3.07, "hole_mass_mₑ": 2.7, "hole_masses_by_direction_mₑ": {"in the ab plane": 2.8, "along c": 2.4}, "hole_density_of_states_mass_mₑ": 8.1, "effective_density_of_valence_states_at_300_K_per_cm3": 5.7e+20, "valence_top_at": "zone-boundary point k = (0.5, 0, 0.5)", "distance_to_the_next_valence_band_eV": 0.04}, "structure": {"cell": {"a": 5.992, "c": 14.419}, "sites": [["Sr", "6c", 0, 0, 0.2566], ["Y", "3a", 0, 0, 0], ["Bi", "3b", 0, 0, 0.5], ["O", "18f", 0.0164, 0.426, 0.2501]], "relaxed_in": "r²SCAN", "starting_structure": "a calculated one from the Open Quantum Materials Database"}, "ground_state": {"method": "r²SCAN", "program": "dft", "energy_above_hull_meV_per_atom": 16, "magnetic_order": "none"}, "notes_on_the_results": {"notes": ["The remaining notes are on the crystal's structure and ground state.", "The crystal lies 16 meV per atom above another structure of this formula, one built by analogy with a form of Sr₂DyBiO₆, in space group P2_1/c."]}, "run_times": {"this_property": ["r²SCAN single point with band energies, 2 runs (10 atoms, 4×4×4 k-mesh): 7 s (bands at 14 k-points) and 13 s (bands at 60 k-points) on 4 vCPUs (AMD EPYC).", "r²SCAN single point with band energies, 4 runs (10 atoms, 4×4×4 k-mesh): from 10 s (bands at 276 k-points) to 14 s (bands at 320 k-points) on 16 vCPUs (AMD EPYC), summing to 46 s.", "BoltzTraP2, band interpolation and Boltzmann transport (10 atoms, 7 bands, 588 irreducible k-points): 37 s on 4 vCPUs (AMD EPYC).", "Together these used 16 vCPU-minutes."]}}